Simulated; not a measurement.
{"formula": "SrCaSe2", "space_group": "P4/nmm", "property": "point defect", "of": {"defect": "Sr on Ca's site"}, "method": {"name": "HSE06 supercell at one k-point, with the atoms held where r²SCAN+rVV10 left them after a search in PBEsol, and corrected for its size", "program": "VASP 6.6.1, with our DFT code for the band gap and the permittivities, and pydefect 0.10.1 for the correction"}, "notes": ["Charges from +2 to −2 were calculated, in a supercell of 48 atoms whose images lie 9.6 Å apart. There, at one mean-value k-point, away from Γ, VASP relaxed 16 defect structures with PBEsol, and then, with r²SCAN+rVV10, the best at each charge that the defect held. A relaxation stops, often at its first step in the second functional, once it is predicted to gain under 4 meV more in the first or 8 meV in the second, and that gain is counted. One that runs out of steps may have up to 50 meV left. The size correction (after Kumagai and Oba) uses a static permittivity of 10.7 to 11.3 by axis.", "VASP then ran HSE06 on one of the defect's structures and on the perfect cell, with the atoms held. Those are the states that were stable in r²SCAN or might become so, and the hybrid hasn't tested any other charge. The valence-band top is the perfect cell's highest level, moved by r²SCAN's step from its k-point to the true top, and the gap of 3.0 eV is HSE06's by our DFT code.", "An electron that might trap itself beside it wasn't sought. Only the nearest neighbours are listed, so longer bonds may be left out.", "The remaining notes are on the crystal's structure and ground state.", "The gap in r²SCAN+rVV10 is typically 20 to 30% too narrow, by our tests."], "caution": "Some of these results are doubtful; see the notes after them.", "structure": {"origin_choice": 2, "cell": {"a": 4.31, "c": 12.135}, "sites": [["Sr", "2c", 0.25, 0.25, 0.1284], ["Ca", "2c", 0.25, 0.25, 0.6216], ["Se", "2c", 0.25, 0.25, 0.3809], ["Se", "2c", 0.25, 0.25, 0.8688]], "relaxed_in": "r²SCAN+rVV10", "starting_structure": "a calculated one from the Open Quantum Materials Database"}, "values": {"host_band_gap_eV": 2.99, "stable_charges": [0], "transition_levels": []}, "ground_state": {"method": "r²SCAN+rVV10", "program": "our DFT code", "energy_above_hull_meV_per_atom": 20, "magnetic_order": "none"}, "notes_on_the_results": {"notes": ["The defect is neutral at every Fermi level, with no level found in the gap. No positive state was found to be stable in the gap. No negative state was found to be stable in the gap.", "Counting from the valence-band top, the study from r²SCAN+rVV10's energies, in the same gap, has no level in the gap.", "At a charge of 0, it has 6 Se at 3.01 to 3.11 Å, where Ca had 6 Se at 2.92 to 3.05 Å.", "HSE06 often makes so wide a gap too narrow, by a few tenths of an eV or, in the widest, by over 2 eV, so levels may lie further from one edge or both than is given, and one just inside the true gap may be missed.", "The remaining notes are on the crystal's structure and ground state.", "Another structure of this formula, one from Alexandria in space group R-3m, lies 10 meV per atom below the crystal."], "on_the_method": {"known_error": "This sort of defect wasn't checked systematically, but donors' levels deeper than 0.1 eV were 0.3 eV from measured ones on average, and anion vacancies' 0.5 eV."}}, "run_times": {"this_property": ["Our DFT code, r²SCAN single point, 2 runs (8 atoms): 6 s (50 k-points) and 8 s (243 k-points) on 4 vCPUs (AMD EPYC).", "Our DFT code, r²SCAN single point with band energies, 4 runs (8 atoms): from 6 s (50 k-points, bands at 5 k-points) to 13 s (50 k-points, bands at 40 k-points) on 4 vCPUs (AMD EPYC), summing to 35 s.", "Our DFT code, HSE06 single point with band energies (8 atoms, 50 k-points, bands at 2 k-points): 43 s on 16 vCPUs (AMD EPYC).", "Our DFT code, r²SCAN DFPT Γ-point phonons, permittivity and Born charges with their ground state (8 atoms, 100 k-points, further k-points of its own for the field's response): 31 s on 16 vCPUs (AMD EPYC).", "pydefect, finite-size charge corrections, 19 runs: 2 to 4 s each on 4 vCPUs, summing to 44 s.", "Its runs, timed or not, include those on the perfect crystal, and the semilocal search for the defect's structures."]}}